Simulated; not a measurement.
{"formula": "AgAl3As2Te2", "space_group": "P-4m2", "property": "point defect", "of": {"defect": "Sr on Ag's site"}, "method": {"name": "HSE06 supercell at one k-point, with the atoms held where r²SCAN+rVV10 left them after a search in PBEsol, and corrected for its size", "program": "VASP 6.6.1, with our DFT code for the band gap and the permittivities, and pydefect 0.10.1 for the correction"}, "notes": ["Charges from +1 to −1 were calculated, in a supercell of 64 atoms whose images lie 11.7 Å apart. There, at one mean-value k-point, away from Γ, VASP relaxed eleven defect structures with PBEsol, and then, with r²SCAN+rVV10, the best at each charge that the defect held. A relaxation stops, often at its first step in the second functional, once it is predicted to gain under 4 meV more in the first or 8 meV in the second, and that gain is counted. One that runs out of steps may have up to 50 meV left. The size correction (after Kumagai and Oba) uses a static permittivity of 9.8.", "Only the nearest neighbours are listed, so longer bonds may be left out.", "A shallow level's depth isn't the hybrid's own, since the model takes its mass and permittivity from the study in r²SCAN.", "The remaining notes are on the crystal's structure and ground state.", "r²SCAN+rVV10 puts Cu's and Ag's filled d levels too high, so such a compound's gap is typically 0.6 to 1.1 eV too narrow, and can close."], "caution": "Some of these results are doubtful; see the notes after them.", "structure": {"cell": {"a": 4.123, "c": 12.369}, "sites": [["Ag", "1a", 0, 0, 0], ["Al", "1d", 0, 0, 0.5], ["Al", "2f", 0.5, 0.5, 0.2775], ["As", "2g", 0, 0.5, 0.3886], ["Te", "2g", 0, 0.5, 0.8522]], "relaxed_in": "r²SCAN+rVV10", "starting_structure": "a calculated one, made by putting other elements into a structure from the Materials Project or the Crystallography Open Database and relaxing it with the learned potential PET-OMat"}, "values": {"host_band_gap_eV": 1.53, "stable_charges": [1, 0], "transition_levels": [{"charges": "+1/0", "above_valence_band_eV": 1.48, "below_conduction_band_eV": 0.06, "kind": "shallow donor"}]}, "ground_state": {"method": "r²SCAN+rVV10", "program": "our DFT code", "energy_above_hull_meV_per_atom": 32, "magnetic_order": "none"}, "notes_on_the_results": {"notes": ["VASP then ran HSE06 on two of the defect's structures and on the perfect cell, with the atoms held. Those are the states that were stable in r²SCAN or might become so, and the hybrid hasn't tested any other charge. The valence-band top is the perfect cell's highest level, moved by r²SCAN's step from its k-point to the true top, and the gap of 1.5 eV is HSE06's by our DFT code. These values leave out spin–orbit coupling, which narrows the ground state's gap by 0.03 eV.", "As the Fermi level rises through the gap, the defect's charge goes from +1 to 0. (+1/0) is shallow: no deeper state of its electron was found, and a hydrogen-like model with a calculated band mass of 0.4 free-electron masses binds it by roughly 0.057 eV. No negative state was found to be stable in the gap.", "Counting from the valence-band top, the study from r²SCAN+rVV10's energies, in the same gap, has (+1/0) shallow, about 0.057 eV from the conduction-band bottom by a hydrogen-like model.", "At a charge of +1, it has 4 Te at 3.03 to 3.16 Å and 1 Ag at 3.69 Å, where Ag had 4 Te at 2.76 Å, and lies 0.6 Å off the site.", "In HSE06 some of the charge is in a band at a charge of 0, so that state is left out.", "At a charge of −1 the extra electrons spread widely from each of the search's usual starting structures that settled in PBEsol, whose conduction band lies too low. So four distorted starting structures were relaxed again at a k-point where that band lies 0.35 eV higher. None gave a settled structure with those electrons localised in the gap. A DX centre isn't ruled out.", "These further numbers aren't settled. A state at a charge of 0 isn't counted, since some of the charge is in a band. If it is counted, then by HSE06's own states, at +1 and 0, (+1/0) lies 0.00 eV below the conduction-band bottom. The energy of so spread an electron depends on the cell. At its one k-point, the perfect crystal's lowest empty level lies 0.30 eV above the conduction-band bottom, and the electron gains up to 0.08 eV by exchange with itself."], "on_the_method": {"known_error": "Twenty donors' levels were 0.13 eV from measured ones on average, but the eight deeper than 0.1 eV were 0.3 off and the worst 1.2."}}, "run_times": {"this_property": ["Our DFT code, r²SCAN single point, 2 runs (8 atoms): 10 s (50 k-points) and 10 s (243 k-points) on 4 vCPUs.", "Our DFT code, r²SCAN single point with band energies, 2 runs (8 atoms, 50 k-points): 9 s (bands at 10 k-points) and 12 s (bands at 42 k-points) on 4 vCPUs (AMD EPYC).", "Our DFT code, HSE06 single point with band energies (8 atoms, 147 k-points, bands at 3 k-points): 1.8 min on 16 vCPUs (AMD EPYC).", "Our DFT code, r²SCAN single point with band energies (8 atoms, 147 k-points, bands at 4 k-points): 8 s on 4 vCPUs (AMD EPYC).", "Our DFT code, r²SCAN DFPT Γ-point phonons, permittivity and Born charges with their ground state (8 atoms, 128 k-points, 432-point k-mesh for the density and further k-points of its own for the field's response): 54 s on 16 vCPUs (AMD EPYC).", "pydefect, finite-size charge corrections, 10 runs: 2 to 3 s each on 4 vCPUs (AMD EPYC), summing to 23 s.", "Its runs, timed or not, include those on the perfect crystal, and the semilocal search for the defect's structures."]}}